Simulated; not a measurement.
{"formula": "Sm6Co2Ga", "space_group": "Immm", "property": "Bader charges", "method": {"name": "r²SCAN, with Bader's analysis of the density", "program": "our DFT code", "known_error": "In our tests on ten compounds of lanthanides with 4f in the core, our DFT code's charge on the lanthanide was 0.03 to 0.08 e higher than VASP's, and no other element's differed by more."}, "notes": ["Sites are numbered by element in the order of the structure's list, and are given only where an element's atoms differ by 0.05 e or more.", "A Bader charge is not an oxidation state: in a salt it's usually smaller, and in an alloy it also counts how the atoms share the space.", "Our own script averages the atoms' charges, and gives any maximum of the density on a bond between two like atoms of a non-metal or metalloid to those atoms.", "Electrons between the atoms, as in an electride, count as an atom's unless the density has a maximum there.", "The remaining notes are on the crystal's structure and ground state.", "Sm is calculated as trivalent, with its 4f electrons held in the core, so their moment and levels are left out. Its PAW file is pslibrary's, regenerated with an added f projector that was set by agreement with VASP.", "r²SCAN puts the magnetic metals Cr, Fe and Co too low in energy beside many of their compounds, so one that has been made can seem unstable, most of all where that element is among its competing phases.", "r²SCAN can give a metal moments that are too large, or that the real one lacks, and can choose the wrong order."], "values": {"mean_charges_e": {"Sm": 0.86, "Co": -1.62, "Ga": -1.89}, "charges_of_unlike_sites_e": {"Sm1": 0.7, "Sm2": 0.92, "Sm3": 0.95, "Ga1": -1.98, "Ga2": -1.79}, "mean_basin_volumes_Å3": {"Sm": 25.0, "Co": 23.8, "Ga": 35.0}}, "structure": {"cell": {"a": 9.388, "b": 9.897, "c": 10.009}, "sites": [["Sm", "8l", 0, 0.306, 0.2383], ["Sm", "8m", 0.1866, 0, 0.1718], ["Sm", "8n", 0.28, 0.3221, 0], ["Co", "4g", 0, 0.1681, 0], ["Co", "4i", 0, 0, 0.3896], ["Ga", "2b", 0, 0.5, 0.5], ["Ga", "2d", 0.5, 0, 0.5]], "relaxed_in": "r²SCAN", "starting_structure": "a calculated one from the Materials Project"}, "ground_state": {"method": "r²SCAN", "program": "our DFT code", "energy_above_hull_meV_per_atom": 25, "magnetic_order_without_4f_moments": "antiferromagnetic"}, "run_times": {"this_property": ["Our DFT code, r²SCAN single point with Bader charges (36 atoms, 96 k-points, spin-polarised): 7.3 min on 16 vCPUs (AMD EPYC)."]}}